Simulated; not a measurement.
{"series": "Core levels after adsorption of WF6 on monoclinic HfO₂(-111)", "what_changes": "how the surface is ended", "about": "These values are gathered from the members' own records, and the series may have further members that aren't given here. A pair of members is compared in the methods that have both. The methods disagree on it if two put it in opposite orders, each by more than any stated margin, and it's otherwise too close to tell if one is within that margin. Signs are counted likewise. A percentage is null where the mean size is within the margin. Agreement between methods doesn't show that they're right.", "quantities": [{"quantity": "W 4f7/2 binding energy from the clean face's vacuum level, in eV", "methods_and_checks": ["Plane-wave PAW DFT in VASP 6.6.1, as the difference of total energies with and without a core hole, corrected on a surface for the hole's periodic images. Each functional takes the same structure, which r²SCAN+rVV10 in our DFT code relaxed, mostly from a learned potential's proposal. Each element's binding energies are tied to one measured line, so the functionals' agreement on their size shows little, and it's their changes between members that test them. The runs have a frozen core, and on our test molecules r²SCAN's 2p shifts of Al, Si, P and S were on average 6 to 7% larger than all-electron PySCF's, by up to 0.6 eV, and some metals' were off by as large a share or more. A small shift whose initial- and final-state parts nearly cancel can be off by a larger one. A member with unlike atoms of an element gives the sort that its note names. Unless the quantity names an element, that atom can be of another element from one member to the next, as the one that binds comes first. Outside metals each face has its own zero, its vacuum level, so a change of binding energy between faces includes that of their potentials, and spectra wouldn't show it as it stands. Members can differ in their site and coverage, and their own records have the known errors."], "members": [{"member": "bare monoclinic HfO₂(-111)", "note": "4f7/2 of W in WF6, bonded to 6 F, and to O of the surface; its own record has a doubt; its sort is unchecked against measurements. Its energy was slow to settle, probably as electrons drifted into a level that the hole pulls down, so every functional's value may include some or all of that transfer.", "r²SCAN": 42.56, "HSE06": 43.12, "PBEsol": 41.98}, {"member": "fluorinated monoclinic HfO₂(-111), with 18.3 F per nm²", "note": "4f7/2 of W in WF6, bonded to 6 F; its own record has a doubt; its sort is unchecked against measurements. Its energy was slow to settle, probably as electrons drifted into a level that the hole pulls down, so every functional's value may include some or all of that transfer. Its values, but for PBEsol's, are from a second start, which stops sooner, with less transfer of electrons, and where a transfer is real the first may be the better.", "HSE06": 46.37, "PBEsol": 44.96}, {"member": "hydroxylated monoclinic HfO₂(-111), with 2.3 terminal OH and 2.3 bridging OH per nm²", "note": "4f7/2 of W in WF6, bonded to 6 F, and to 2 O of the surface; its own record has a doubt; its sort is unchecked against measurements. Its energy was slow to settle, probably as electrons drifted into a level that the hole pulls down, so every functional's value may include some or all of that transfer.", "r²SCAN": 42.4, "HSE06": 42.96, "PBEsol": 41.81}]}, {"quantity": "shift from free WF6's W bonded to 6 F, in eV", "methods_and_checks": ["Plane-wave PAW DFT in VASP 6.6.1, as the difference of total energies with and without a core hole, corrected on a surface for the hole's periodic images. Each functional takes the same structure, which r²SCAN+rVV10 in our DFT code relaxed, mostly from a learned potential's proposal. Each element's binding energies are tied to one measured line, so the functionals' agreement on their size shows little, and it's their changes between members that test them. The runs have a frozen core, and on our test molecules r²SCAN's 2p shifts of Al, Si, P and S were on average 6 to 7% larger than all-electron PySCF's, by up to 0.6 eV, and some metals' were off by as large a share or more. A small shift whose initial- and final-state parts nearly cancel can be off by a larger one. A member with unlike atoms of an element gives the sort that its note names. Unless the quantity names an element, that atom can be of another element from one member to the next, as the one that binds comes first. Outside metals each face has its own zero, its vacuum level, so a change of binding energy between faces includes that of their potentials, and spectra wouldn't show it as it stands. Members can differ in their site and coverage, and their own records have the known errors."], "members": [{"member": "bare monoclinic HfO₂(-111)", "note": "4f7/2 of W in WF6, bonded to 6 F, and to O of the surface; counted from free WF6's W bonded to 6 F; its own record has a doubt; its sort is unchecked against measurements. Its energy was slow to settle, probably as electrons drifted into a level that the hole pulls down, so every functional's value may include some or all of that transfer.", "r²SCAN": -3.31, "HSE06": -3.33, "PBEsol": -3.2}, {"member": "fluorinated monoclinic HfO₂(-111), with 18.3 F per nm²", "note": "4f7/2 of W in WF6, bonded to 6 F; counted from free WF6's W bonded to 6 F; its own record has a doubt; its sort is unchecked against measurements. Its energy was slow to settle, probably as electrons drifted into a level that the hole pulls down, so every functional's value may include some or all of that transfer. Its values, but for PBEsol's, are from a second start, which stops sooner, with less transfer of electrons, and where a transfer is real the first may be the better.", "HSE06": -0.08, "PBEsol": -0.22}, {"member": "hydroxylated monoclinic HfO₂(-111), with 2.3 terminal OH and 2.3 bridging OH per nm²", "note": "4f7/2 of W in WF6, bonded to 6 F, and to 2 O of the surface; counted from free WF6's W bonded to 6 F; its own record has a doubt; its sort is unchecked against measurements. Its energy was slow to settle, probably as electrons drifted into a level that the hole pulls down, so every functional's value may include some or all of that transfer.", "r²SCAN": -3.47, "HSE06": -3.49, "PBEsol": -3.37}]}, {"quantity": "F 1s binding energy from the clean face's vacuum level, in eV", "methods_and_checks": ["Plane-wave PAW DFT in VASP 6.6.1, as the difference of total energies with and without a core hole, corrected on a surface for the hole's periodic images. Each functional takes the same structure, which r²SCAN+rVV10 in our DFT code relaxed, mostly from a learned potential's proposal. Each element's binding energies are tied to one measured line, so the functionals' agreement on their size shows little, and it's their changes between members that test them. The runs have a frozen core, and on our test molecules r²SCAN's 2p shifts of Al, Si, P and S were on average 6 to 7% larger than all-electron PySCF's, by up to 0.6 eV, and some metals' were off by as large a share or more. A small shift whose initial- and final-state parts nearly cancel can be off by a larger one. A member with unlike atoms of an element gives the sort that its note names. Unless the quantity names an element, that atom can be of another element from one member to the next, as the one that binds comes first. Outside metals each face has its own zero, its vacuum level, so a change of binding energy between faces includes that of their potentials, and spectra wouldn't show it as it stands. Members can differ in their site and coverage, and their own records have the known errors."], "members": [{"member": "bare monoclinic HfO₂(-111)", "note": "1s of F in WF6, bonded to W, and to Hf of the surface; its sort is unchecked against measurements", "r²SCAN": 690.26, "HSE06": 690.22, "PBEsol": 690.22}, {"member": "fluorinated monoclinic HfO₂(-111), with 18.3 F per nm²", "note": "1s of F in WF6, bonded to W, and to Hf of the surface; its sort is unchecked against measurements", "r²SCAN": 693.43, "HSE06": 693.48, "PBEsol": 693.26}, {"member": "hydroxylated monoclinic HfO₂(-111), with 2.3 terminal OH and 2.3 bridging OH per nm²", "note": "1s of F in WF6, bonded to W, and to Hf of the surface; its sort is unchecked against measurements", "r²SCAN": 690.08, "HSE06": 690.06, "PBEsol": 690.03}], "agreement": {"margin": 0.1, "all methods": {"on_each_member's_sign": {"agree": 3, "disagree": 0}, "on_each_pair's_order": {"agree": 3, "disagree": 0}}, "HSE06 against r²SCAN": {"on_each_member's_sign": {"agree": 3, "disagree": 0}, "on_each_pair's_order": {"agree": 3, "disagree": 0}, "mean_difference": -0.00333, "mean_absolute_difference_as_percent_of_the_mean_size": 0.0, "mean_absolute_difference_in_changes_between_members_as_percent_of_their_mean_size": 2.7}, "PBEsol against r²SCAN": {"on_each_member's_sign": {"agree": 3, "disagree": 0}, "on_each_pair's_order": {"agree": 3, "disagree": 0}, "mean_difference": -0.0867, "mean_absolute_difference_as_percent_of_the_mean_size": 0.0, "mean_absolute_difference_in_changes_between_members_as_percent_of_their_mean_size": 3.9}}}, {"quantity": "shift from free WF6's F bonded to W, in eV", "methods_and_checks": ["Plane-wave PAW DFT in VASP 6.6.1, as the difference of total energies with and without a core hole, corrected on a surface for the hole's periodic images. Each functional takes the same structure, which r²SCAN+rVV10 in our DFT code relaxed, mostly from a learned potential's proposal. Each element's binding energies are tied to one measured line, so the functionals' agreement on their size shows little, and it's their changes between members that test them. The runs have a frozen core, and on our test molecules r²SCAN's 2p shifts of Al, Si, P and S were on average 6 to 7% larger than all-electron PySCF's, by up to 0.6 eV, and some metals' were off by as large a share or more. A small shift whose initial- and final-state parts nearly cancel can be off by a larger one. A member with unlike atoms of an element gives the sort that its note names. Unless the quantity names an element, that atom can be of another element from one member to the next, as the one that binds comes first. Outside metals each face has its own zero, its vacuum level, so a change of binding energy between faces includes that of their potentials, and spectra wouldn't show it as it stands. Members can differ in their site and coverage, and their own records have the known errors."], "members": [{"member": "bare monoclinic HfO₂(-111)", "note": "1s of F in WF6, bonded to W, and to Hf of the surface; counted from free WF6's F bonded to W; its sort is unchecked against measurements", "r²SCAN": -3.14, "HSE06": -3.23, "PBEsol": -3.12}, {"member": "fluorinated monoclinic HfO₂(-111), with 18.3 F per nm²", "note": "1s of F in WF6, bonded to W, and to Hf of the surface; counted from free WF6's F bonded to W; its sort is unchecked against measurements", "r²SCAN": 0.03, "HSE06": 0.03, "PBEsol": -0.08}, {"member": "hydroxylated monoclinic HfO₂(-111), with 2.3 terminal OH and 2.3 bridging OH per nm²", "note": "1s of F in WF6, bonded to W, and to Hf of the surface; counted from free WF6's F bonded to W; its sort is unchecked against measurements", "r²SCAN": -3.32, "HSE06": -3.39, "PBEsol": -3.31}], "agreement": {"margin": 0.1, "all methods": {"on_each_member's_sign": {"agree": 2, "disagree": 0, "too_close_to_tell": 1}, "on_each_pair's_order": {"agree": 3, "disagree": 0}}, "HSE06 against r²SCAN": {"on_each_member's_sign": {"agree": 2, "disagree": 0, "too_close_to_tell": 1}, "on_each_pair's_order": {"agree": 3, "disagree": 0}, "mean_difference": -0.0533, "mean_absolute_difference_as_percent_of_the_mean_size": 2.5, "mean_absolute_difference_in_changes_between_members_as_percent_of_their_mean_size": 2.7}, "PBEsol against r²SCAN": {"on_each_member's_sign": {"agree": 2, "disagree": 0, "too_close_to_tell": 1}, "on_each_pair's_order": {"agree": 3, "disagree": 0}, "mean_difference": -0.0267, "mean_absolute_difference_as_percent_of_the_mean_size": 2.2, "mean_absolute_difference_in_changes_between_members_as_percent_of_their_mean_size": 3.9}}}, {"quantity": "shift from the substrate's own line, of a surface atom that the species has changed, in eV", "methods_and_checks": ["Plane-wave PAW DFT in VASP 6.6.1, as the difference of total energies with and without a core hole, corrected on a surface for the hole's periodic images. Each functional takes the same structure, which r²SCAN+rVV10 in our DFT code relaxed, mostly from a learned potential's proposal. Each element's binding energies are tied to one measured line, so the functionals' agreement on their size shows little, and it's their changes between members that test them. The runs have a frozen core, and on our test molecules r²SCAN's 2p shifts of Al, Si, P and S were on average 6 to 7% larger than all-electron PySCF's, by up to 0.6 eV, and some metals' were off by as large a share or more. A small shift whose initial- and final-state parts nearly cancel can be off by a larger one. A member with unlike atoms of an element gives the sort that its note names. Unless the quantity names an element, that atom can be of another element from one member to the next, as the one that binds comes first. Outside metals each face has its own zero, its vacuum level, so a change of binding energy between faces includes that of their potentials, and spectra wouldn't show it as it stands. Members can differ in their site and coverage, and their own records have the known errors."], "members": [{"member": "bare monoclinic HfO₂(-111)", "note": "4f7/2 of surface Hf bonded to 6 O, and to F of the species; its sort is unchecked against measurements", "r²SCAN": 0.16, "HSE06": 0.18, "PBEsol": 0.14}, {"member": "fluorinated monoclinic HfO₂(-111), with 18.3 F per nm²", "note": "4f7/2 of surface Hf bonded to 3 O and 4 F, and to F of the species; its sort is unchecked against measurements", "r²SCAN": 1.09, "HSE06": 1.13, "PBEsol": 1.04}, {"member": "hydroxylated monoclinic HfO₂(-111), with 2.3 terminal OH and 2.3 bridging OH per nm²", "note": "4f7/2 of surface Hf bonded to 6 O, and to F of the species; its sort is unchecked against measurements", "r²SCAN": 0.3, "HSE06": 0.33, "PBEsol": 0.28}], "agreement": {"margin": 0.1, "all methods": {"on_each_member's_sign": {"agree": 3, "disagree": 0}, "on_each_pair's_order": {"agree": 3, "disagree": 0}}, "HSE06 against r²SCAN": {"on_each_member's_sign": {"agree": 3, "disagree": 0}, "on_each_pair's_order": {"agree": 3, "disagree": 0}, "mean_difference": 0.03, "mean_absolute_difference_as_percent_of_the_mean_size": 5.8, "mean_absolute_difference_in_changes_between_members_as_percent_of_their_mean_size": 2.2}, "PBEsol against r²SCAN": {"on_each_member's_sign": {"agree": 3, "disagree": 0}, "on_each_pair's_order": {"agree": 3, "disagree": 0}, "mean_difference": -0.03, "mean_absolute_difference_as_percent_of_the_mean_size": 5.8, "mean_absolute_difference_in_changes_between_members_as_percent_of_their_mean_size": 3.2}}}]}